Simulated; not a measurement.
{"formula": "ZnGaSnSb3", "space_group": "Imm2", "property": "Seebeck coefficient against doping and temperature", "of": {"carriers": "electrons"}, "method": {"name": "Boltzmann equation at a constant relaxation time, on r²SCAN's bands with spin–orbit coupling and without rVV10", "program": "The DFT code and BoltzTraP2 26.3.1", "known_error": "In our tests on six undoped semimetals at 300 K, it had the wrong sign in four, and missed the measured coefficients by 9 to 177 μV/K. In later tests with the DFT code on ScAs and WSi₂, whose bands overlap by over 1 eV, it had the right signs, and missed their small coefficients by up to 7 μV/K. In our tests on 18 doped crystals with gaps under 1 eV in r²SCAN, it missed 76 measured coefficients by 24 μV/K in the median, and nine in ten by under 100. Our checks add no k-points between the lines that a note describes, so a value can occasionally be off by several times what they show, above all where many bands cross near an edge, as in a supercell."}, "notes": ["The undoped values hang on the gap, and the coefficient above all on the assumption that electrons and holes have the same relaxation time.", "Each mass is that of one parabolic band with as many electrons and the same conductivity or Seebeck coefficient. Those are of the electrons alone, and count the undoped crystal's own among them.", "The values without an axis are for grains of all orientations side by side.", "While one sign of carrier conducts, the coefficient depends on how the relaxation time changes with energy, and not on its length. The second set of values has scattering in proportion to the density of states, which in doped crystals missed measurements by more, nearly always falling short, and sometimes had the wrong sign.", "The highest power factor is sought among the dopings of 10¹⁷ to 10²¹ per cm³ that give the coefficient the carriers' own sign, and leave the Fermi level within 0.5 eV of the gap.", "Doping only moves the Fermi level in the static crystal's bands, which is crude at 10²¹ per cm³. Phonon drag and polarons are left out, and whether the crystal can be so doped or so heated isn't calculated."], "caution": "Some of these results are doubtful; see the notes after them.", "structure": {"cell": {"a": 4.409, "b": 4.43, "c": 18.604}, "sites": [["Zn", "2a", 0, 0, 0], ["Ga", "2a", 0, 0, 0.3469], ["Sn", "2a", 0, 0, 0.6698], ["Sb", "2b", 0, 0.5, 0.265], ["Sb", "2b", 0, 0.5, 0.5769], ["Sb", "2b", 0, 0.5, 0.9253]], "relaxed_in": "r²SCAN+rVV10", "starting_structure": "a calculated one, made by putting other elements into a structure from the Materials Project or the Crystallography Open Database and relaxing it with the learned potential PET-OMat"}, "values": {"net_doping_per_cm3": [1e+18, 1e+19, 1e+20, 1e+21], "seebeck_coefficient_microvolt_per_K": {"300 K": [null, -192, -88, null], "600 K": [-113, -154, -139, null], "900 K": [-98, -117, -156, -62]}, "seebeck_coefficient_with_scattering_by_density_of_states_microvolt_per_K": {"300 K": [null, null, -56, null], "600 K": [null, null, -87, null], "900 K": [null, null, -94, 20]}, "seebeck_coefficient_by_axis_microvolt_per_K": {"a": {"300 K": [null, -206, -90, null], "600 K": [null, -184, -142, null], "900 K": [-126, -143, -164, -62]}, "b": {"300 K": [null, -189, -84, null], "600 K": [null, -146, -135, null], "900 K": [-92, -111, -154, -66]}, "c": {"300 K": [null, -179, -91, null], "600 K": [-83, -131, -139, null], "900 K": [-72, -93, -150, -55]}}, "conductivity_over_relaxation_time_1e18_per_ohm_m_s": {"300 K": [null, 2.0, 17, null], "600 K": [3.5, 4.1, 16, null], "900 K": [7.4, 7.8, 16, 91]}, "conductivity_over_relaxation_time_by_axis_1e18_per_ohm_m_s": {"a": {"300 K": [null, 2.0, 18, null], "600 K": [3.3, 4.0, 17, null], "900 K": [7.3, 7.8, 17, 100]}, "b": {"300 K": [null, 2.5, 20, null], "600 K": [4.3, 5.0, 19, null], "900 K": [8.9, 9.4, 19, 110]}, "c": {"300 K": [0.82, 1.5, 13, null], "600 K": [2.9, 3.3, 12, null], "900 K": [6.0, 6.3, 12, 65]}}, "undoped_seebeck_coefficient_microvolt_per_K": {"300 K": null, "600 K": null, "900 K": -95}, "undoped_seebeck_coefficient_with_scattering_by_density_of_states_microvolt_per_K": {"300 K": null, "600 K": null, "900 K": null}, "undoped_seebeck_coefficient_by_axis_microvolt_per_K": {"a": {"300 K": null, "600 K": null, "900 K": -124}, "b": {"300 K": null, "600 K": null, "900 K": -90}, "c": {"300 K": -33, "600 K": -76, "900 K": -69}}, "undoped_conductivity_over_relaxation_time_1e18_per_ohm_m_s": {"300 K": null, "600 K": 3.4, "900 K": 7.4}, "undoped_conductivity_over_relaxation_time_by_axis_1e18_per_ohm_m_s": {"a": {"300 K": null, "600 K": 3.2, "900 K": 7.2}, "b": {"300 K": null, "600 K": 4.2, "900 K": 8.9}, "c": {"300 K": 0.81, "600 K": 2.9, "900 K": 6.0}}, "undoped_carriers_of_each_sign_per_cm3": {"300 K": 2.8e+18, "600 K": 1.3e+19, "900 K": 3.2e+19}, "fermi_level_above_the_conduction_band_bottom_eV": {"300 K": [-0.01, 0.03, 0.15, null], "600 K": [-0.01, 0.01, 0.13, null], "900 K": [-0.02, -0.01, 0.1, 0.48]}, "conductivity_mass_in_electron_masses": {"300 K": [null, 0.15, 0.17, null], "600 K": [0.17, 0.17, 0.18, null], "900 K": [0.18, 0.19, 0.19, 0.31]}, "seebeck_mass_in_electron_masses": {"300 K": [null, 0.54, 0.67, null], "600 K": [0.6, 0.61, 0.61, null], "900 K": [0.6, 0.6, 0.6, 0.7]}, "highest_power_factor_over_relaxation_time_1e10_W_per_m_K2_s": {"300 K": null, "600 K": 31, "900 K": 45}, "doping_at_that_power_factor_per_cm3": {"300 K": null, "600 K": 1e+20, "900 K": 2e+20}, "seebeck_coefficient_at_that_power_factor_microvolt_per_K": {"300 K": null, "600 K": -136, "900 K": -131}, "gap_of_these_bands_eV": 0.0}, "ground_state": {"method": "r²SCAN+rVV10", "program": "dft", "energy_above_hull_meV_per_atom": 32, "magnetic_order": "none"}, "notes_on_the_results": {"notes": ["The undoped crystal's own electrons and holes change the coefficient by 10 μV/K or more up to 10¹⁹ per cm³ at 300 K, up to 10¹⁹ at 600 K and up to 10²⁰ at 900 K, and the second set's often at heavier doping and lower temperature too. Those values hang on the gap, and on giving electrons and holes the same relaxation time. r²SCAN can close a real gap.", "The bands have next to no gap or overlap, against a gap or overlap of under 0.05 eV without spin–orbit coupling. A narrow gap or an overlap can change much with the method, and these results with it.", "Within 0.3 eV of their bottom, the conduction bands have minima at a point near k = (0.38, 0, 1) (2 valleys, in one spin–orbit branch), at a point near k = (0, 0.37, 0.99) (2 valleys, in one spin–orbit branch, 0.01 eV higher), at a point near k = (0.37, 0, 0.99) (2 valleys, in one spin–orbit branch, 0.02 eV higher), at Γ (one valley, 0.03 eV higher) and further off at other points. Here k is in the reciprocal axes of the conventional cell. Valleys with a barrier of under 15 meV between them count as one. Where the coupling parts the spins, a valley that is named for a point may lie beside it. Where two bands cross, the interpolation can make the crossing look like a valley.", "The sums count the calculated bands' states within 1.2 eV of the band edges, with BoltzTraP2's limit on the Fermi function's argument (fd._FD_XMAX) set to 60. For the second set, our script finds the mean squared velocity at each energy in bins of 0.005 meV, on up to eight randomly shifted k-meshes.", "BoltzTraP2 interpolated the bands from 2,139 k-points that symmetry leaves distinct, and misses further points near the edges by about 1 meV. The crystal's lattice planes lie up to 9.3 Å apart, so each k-point near a band edge was put on a line of 16 across the zone, at right angles to those planes. As a check, the sums were repeated with lines of half as many, and with a Fourier series that is smoother from one line to the next, and on a coarser mesh of the interpolated bands, each time with other random shifts. That changes the given tables of Seebeck coefficients and conductivities by 5% or less, with a coefficient's size taken as at least 86 μV/K and at most 500. Any that it changes by over 5%, or doesn't give, is null, as is an axis's coefficient wherever its conductivity is. So is any mass or power factor that rests on one, or itself changes by over 10%, or whose best doping isn't settled.", "If the real crystal has a gap, even HSE06 may leave it too narrow or closed, since the structure was relaxed without one, which can move the bonds that set it.", "A Seebeck coefficient is also null where the Fermi level would lie over 0.5 eV beyond the gap, which wasn't calculated.", "The remaining notes are on the crystal's structure and ground state.", "The ground state's bands, in r²SCAN+rVV10, touch or overlap only slightly, and that functional can close a real gap."]}, "run_times": {"this_property": ["r²SCAN single point (6 atoms, 48 k-points): 5 s on 4 vCPUs (Intel Xeon 6975P-C).", "r²SCAN single point (6 atoms, 512 k-points): 22 s on 4 vCPUs (AMD EPYC).", "r²SCAN single point with band energies, 2 runs (6 atoms, 243 k-points): 10 s (bands at 220 k-points) and 17 s (bands at 627 k-points) on 16 vCPUs (AMD EPYC).", "r²SCAN single point with band energies (6 atoms, 243 k-points, bands at 14 k-points): 12 s on 4 vCPUs (AMD EPYC).", "r²SCAN+SOC single point with band energies, 4 runs (6 atoms, 320 k-points): from 22 s (bands at 49 k-points) to 47 s (bands at 252 k-points) on 16 vCPUs (AMD EPYC), summing to 2.4 min.", "r²SCAN+SOC single point with band energies, 7 runs (6 atoms, 320 k-points): from 7.0 min to 8.3 min (both of those: bands at 225 k-points) on 4 vCPUs (Intel Xeon), summing to 54 min.", "BoltzTraP2, band interpolation and Boltzmann transport, 4 runs (6 atoms, 12 bands): from 69 s (1,662 irreducible k-points) to 2.8 min (2,139 irreducible k-points) on 4 vCPUs (AMD EPYC), summing to 7.5 min.", "BoltzTraP2, band interpolation and search for valleys (6 atoms, 12 bands, 571 irreducible k-points): 18 s on 4 vCPUs (AMD EPYC).", "Together these used 4.9 vCPU-hours."]}}